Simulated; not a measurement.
{"formula": "Zr6C4Sb", "space_group": "Cmcm", "property": "orbital make-up of the electronic states", "method": {"name": "r²SCAN, with Löwdin's projections of the states", "program": "our DFT code", "known_error": "In our tests on 61 crystals, our DFT code and VASP agreed within 0.05 eV on a centre and 1 point on a share nine times in ten, but another choice of orbitals often changes a share by 10 to 60% of itself, and typically moves a centre by 0.1 eV, or by 0.3 for an early metal's d and 0.7 for a metal's p."}, "notes": ["Our DFT code projects the states on free atoms' orbitals, made orthogonal by Löwdin's method, and our own script averages over energy, so counts and shares are approximate.", "A shell's centre is the mean energy of the middle 80% of its filled states, over all its element's atoms, and its marks are the means around their 10% and 90% points. Its count includes its share of the bonds, so a formally empty shell has one too.", "Energies are from the Fermi level, and states are counted down to −17 eV. A shell may have gaps between its marks, so its centre is a mean and needn't be a level. Weight in a distant band can pull a mark far out, and the centre too.", "Densities of states are of both spins, and are converged to about 5%, except beside narrow peaks and in dips. Those at the Fermi level are averaged over about 0.1 eV, so beside a steep edge they take in its tail.", "The rest of the states lies in shells that aren't named, such as most elements' outer s, or in no orbital, as between the atoms. Most metals' empty p shells aren't projected on, so their neighbours' counts and shares take in part of that weight.", "These states are calculated without spin–orbit coupling, which would split Sb 5p."], "structure": {"cell": {"a": 3.461, "b": 11.256, "c": 17.82}, "sites": [["Zr", "4a", 0, 0, 0], ["Zr", "4c", 0, 0.1376, 0.25], ["Zr", "8f", 0, 0.2748, 0.5764], ["Zr", "8f", 0, 0.4643, 0.1458], ["C", "8f", 0, 0.0898, 0.1214], ["C", "8f", 0, 0.3604, 0.0389], ["Sb", "4c", 0, 0.8369, 0.25]], "relaxed_in": "r²SCAN", "starting_structure": "a calculated one from the Alexandria database"}, "values": {"filled_shells": {"Zr 4d": {"electrons_per_atom": 2.9, "centre_eV": null, "lower_mark_eV": null, "upper_mark_eV": -0.6}, "C 2p": {"electrons_per_atom": 3.3, "centre_eV": -3.01, "lower_mark_eV": -4.5, "upper_mark_eV": -2.0}, "Sb 5s": {"electrons_per_atom": 1.5, "centre_eV": -10.38, "lower_mark_eV": -11.3, "upper_mark_eV": -8.0}, "Sb 5p": {"electrons_per_atom": 3.7, "centre_eV": -3.7, "lower_mark_eV": -5.2, "upper_mark_eV": -1.8}}, "states_at_the_fermi_level_per_eV_per_atom": 0.19, "mean_states_per_eV_per_atom_in_ranges_from_the_fermi_level": {"−1.5 to 0 eV": 0.32, "−0.3 to 0 eV": 0.26, "0 to 0.3 eV": 0.19, "0 to 1.5 eV": 0.36}, "shares_at_the_fermi_level_percent": {"Zr 4d": 80, "C 2p": 10, "Sb 5p": 6, "the rest": 4}, "states_at_the_fermi_level_per_eV_per_atom_of_its_element": {"Zr 4d": 0.28, "C 2p": 0.051, "Sb 5s": 0.002, "Sb 5p": 0.13}}, "ground_state": {"method": "r²SCAN", "program": "our DFT code", "energy_above_hull_meV_per_atom": 10, "magnetic_order": "none"}, "notes_on_the_results": {"notes": ["Part of Zr 4d lies far down, among the s bands, which pull its lower mark down to −8.1 eV, and can pull its centre too, which comes out at −2.90 eV, so neither is given as a value.", "Within 1.5 eV of the Fermi level the density of states, per eV and atom and averaged over about 0.1 eV, is highest (0.48) at the upper end of that range. Within 1.5 eV of the Fermi level it is lowest (0.18) at +0.05 eV."]}, "run_times": {"this_property": ["Our DFT code, r²SCAN single point with density of states (22 atoms, 363 k-points, 1,600-point k-mesh for the density of states): 1.7 min on 16 vCPUs (AMD EPYC)."]}}